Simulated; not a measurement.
{"formula": "YZr4Zn5", "space_group": "P4/mmm", "property": "relaxed structure and formation energy", "method": {"name": "r²SCAN", "program": "dft", "known_error": "On alloys and other crystals with few anions or none in our tests, it missed measured formation enthalpies by 0.05 eV per atom and volumes by 1.5% on average. Its competing phases and elements may have used any of our builds. Put on one zero, their energies agreed within 0.13 meV per atom in nine of ten, but about one magnetic run in fifty ended in another state."}, "notes": ["A learned potential took the relaxation's first steps, and DFT finished it. No distortion of lower symmetry was looked for, except any that an order of spins or orbitals brings, so the crystal may be unstable against one.", "The hull is built from a list of measured and predicted phases of these elements, in the same method. Most of those were relaxed by a learned potential and then loosely by DFT, which in a few left the potential's cell as it was.", "In our tests the cohesive energies of 22 transition metals missed by 0.4 eV per atom on average, and a compound carries its elements' errors in proportion.", "The states at the Fermi level are averaged over about 0.1 eV.", "A label such as Zr1 counts that element's sites, in the structure's order.", "The formation energy is relative to hcp Y (ferromagnetic in r²SCAN, unlike the real metal; the moments lower that metal by about 40 meV per Y atom), ω-Zr (lower in r²SCAN than its usual form) and hcp Zn.", "Our list of phases has no other structure of this formula, so none was compared."], "structure": {"cell": {"a": 3.369, "c": 16.828}, "sites": [["Y", "1a", 0, 0, 0], ["Zr", "2g", 0, 0, 0.2078], ["Zr", "2g", 0, 0, 0.4026], ["Zn", "1d", 0.5, 0.5, 0.5], ["Zn", "2h", 0.5, 0.5, 0.1137], ["Zn", "2h", 0.5, 0.5, 0.3054]], "relaxed_in": "r²SCAN", "before_relaxation": {"source": "a calculated one from the Alexandria database", "space_group": "P4/mmm", "cell": {"a": 3.392, "c": 16.874}, "sites": [["Y", "1a", 0, 0, 0], ["Zr", "2g", 0, 0, 0.2077], ["Zr", "2g", 0, 0, 0.4025], ["Zn", "1d", 0.5, 0.5, 0.5], ["Zn", "2h", 0.5, 0.5, 0.1131], ["Zn", "2h", 0.5, 0.5, 0.3054]]}}, "values": {"formation_energy_eV_per_atom": -0.319, "energy_above_hull_meV_per_atom": 16, "cohesive_energy_eV_per_atom": 3.74, "band_gap_eV": 0.0, "states_at_fermi_level_per_eV_per_atom": 0.43, "unenhanced_sommerfeld_coefficient_mJ_per_K2_per_mol_of_atoms": 1.01, "density_g_per_cm3": 6.79, "volume_Å3_per_atom": 19.1, "magnetic_order": "none", "dimensions_of_bonding": 3, "is_polar": false, "nearest_neighbours_Å": {"Zr–Zn": 2.86, "Y–Zn": 3.06}, "neighbours": {"Y": "8 Zn at 3.06 Å, 4 Y at 3.37 Å and 2 Zr at 3.50 Å", "Zr1": "8 Zn (4 at 2.86 and 4 at 2.89 Å), 5 Zr (1 at 3.28 and 4 at 3.37 Å) and 1 Y at 3.50 Å", "Zr2": "8 Zn at 2.89 Å and 6 Zr (2 at 3.28 and 4 at 3.37 Å)", "Zn1": "8 Zr at 2.89 Å and 6 Zn (2 at 3.27 and 4 at 3.37 Å)", "Zn2": "4 Zr at 2.86 Å, 4 Y at 3.06 Å and 1 Zn at 3.23 Å", "Zn3": "8 Zr at 2.89 Å and 6 Zn (1 at 3.23, 1 at 3.27 and 4 at 3.37 Å)"}, "lowest_mixture_of_other_formulas": [{"formula": "ZrZn", "space_group": "Pm-3m", "share_of_atoms": 0.8, "formation_energy_eV_per_atom": -0.322, "structure_is_from": "the Materials Project"}, {"formula": "YZn", "space_group": "Pm-3m", "share_of_atoms": 0.2, "formation_energy_eV_per_atom": -0.385, "structure_is_from": "the Materials Project"}], "energy_above_that_mixture_meV_per_atom": 16}, "notes_on_the_results": {"notes": ["No lower state came from starting with parallel or opposed spins. The first, coarse run had moments, which died in the relaxation."]}, "run_times": {"relaxation_and_ground_state": ["The learned potential PET-MAD, first guess at the structure, which DFT may not use (10 atoms): 10 s on 4 vCPUs (AMD EPYC).", "r²SCAN single point, 6 runs (10 atoms): from 10 s (256 k-points, light settings) to 22 s (256 k-points, spin-polarised, light settings) on 4 vCPUs (AMD EPYC), summing to 1.7 min.", "r²SCAN single point, 4 runs (20 atoms, 128 k-points, spin-polarised, light settings): 11 to 23 s each on 16 vCPUs (AMD EPYC), summing to 63 s.", "r²SCAN relaxation, 2 runs (10 atoms, 256 k-points, spin-polarised, 4 steps): 12 to 17 s each on 16 vCPUs (AMD EPYC).", "r²SCAN single point with band energies (10 atoms, 256 k-points, bands at 141 k-points): 9 s on 16 vCPUs (AMD EPYC).", "Together these used 34 vCPU-minutes."]}}